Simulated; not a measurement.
{"formula": "K3La2NpS6", "space_group": "C2/m", "property": "a calculation that gave no result", "of": {"calculation": "an absorption spectrum", "settings": {"gap": "HSE06", "wavelength": 589, "thickness": 500}}, "method": {"name": "an absorption spectrum, for the crystal as relaxed in r²SCAN+rVV10", "program": "dft"}, "notes": ["The remaining notes are on the crystal's structure and ground state.", "A partly filled 5f shell has several states in r²SCAN, and a calculation can end in one that is up to 0.1 eV per atom above the lowest, with another gap and another ranking of the magnetic orders.", "The ground state's moments on neptunium are the spins alone, without the orbital moments that spin–orbit coupling brings. The real moments on neptunium, and their order, may be quite different, or they may vanish.", "With moments on an open 5f shell, the gap in r²SCAN+rVV10 was typically one to two thirds of HSE06's in our tests, both without spin–orbit coupling, which may narrow them.", "r²SCAN+rVV10 can choose the wrong magnetic order, or give one to a crystal that really has none."], "caution": "The crystal's structure or ground state is in some doubt; see the notes after the results.", "structure": {"cell": {"a": 7.328, "b": 12.695, "c": 7.663, "beta": 108.56}, "sites": [["K", "2a", 0, 0, 0], ["K", "4g", 0, 0.3325, 0], ["La", "4h", 0, 0.1661, 0.5], ["Np", "2d", 0, 0.5, 0.5], ["S", "4i", 0.2432, 0, 0.7113], ["S", "8j", 0.2341, 0.3365, 0.7108]], "relaxed_in": "r²SCAN+rVV10", "starting_structure": "a calculated one from the Alexandria database"}, "ground_state": {"method": "r²SCAN+rVV10", "program": "dft", "energy_above_hull_meV_per_atom": 1, "magnetic_order": "antiferromagnetic", "kind_of_order_is_decided_in_this_method": false}, "notes_on_the_results": {"notes": ["The electrons settled in another state when the spectrum was calculated.", "The remaining notes are on the crystal's structure and ground state.", "The magnetic order is undecided, since the lowest states are too close to rank with confidence. The spins lie 7.3 Å or more apart and hardly couple, so they would be paramagnetic at all but the lowest temperatures.", "The gap depends on the order: in r²SCAN+rVV10 and on the same k-points, another state, with a net moment of 4.0 μB per formula unit, has a gap that is 0.07 eV narrower."]}, "run_times": {"this_calculation": ["r²SCAN+rVV10 single point with independent-particle optics, with its SCF unconverged, 2 runs (24 atoms, 72 k-points, 192 empty bands, spin-polarised): 9.5 to 20 min each on 16 vCPUs (Intel Xeon).", "r²SCAN+rVV10 single point with independent-particle optics (24 atoms, 72 k-points, 1 k-point for the optics, 109 empty bands, spin-polarised): 57 min on 16 vCPUs (Intel Xeon).", "Together these used 23 vCPU-hours."]}}